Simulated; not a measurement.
{"formula": "PdGeF6", "space_group": "R-3", "property": "band gap and magnetic moments under pressure", "method": {"name": "r²SCAN, from cells of slightly less and more volume with the shape and atoms relaxed, at 0 K", "program": "dft", "known_error": "In our tests of r²SCAN on nine mostly stiff crystals without moments, the gap's dE/d ln V was on average 1.0 eV from the measured one and its dE/dP 7 meV per GPa, though a soft crystal's error per GPa can be many times that, and those tests say nothing of a magnet's slopes."}, "notes": ["The remaining notes are on the crystal's structure and ground state.", "r²SCAN can choose the wrong magnetic order, or give one to a crystal that really has none."], "caution": "Some of these results are doubtful; see the notes after them.", "values": {"gap_slope_with_pressure_meV_per_GPa": 19.0, "gap_slope_with_log_volume_eV": -0.65, "least_direct_gap_slope_with_log_volume_eV": -0.88, "log_moment_slope_with_log_volume": -0.04, "hydrostatic_bulk_modulus_GPa": 34.3}, "structure": {"cell": {"a": 5.009, "c": 13.786}, "sites": [["Pd", "3a", 0, 0, 0], ["Ge", "3b", 0, 0, 0.5], ["F", "18f", -0.0012, 0.2935, 0.5754]], "relaxed_in": "r²SCAN", "starting_structure": "a calculated one, made by putting other elements into a structure from the Materials Project or the Crystallography Open Database and relaxing it with the learned potential PET-OMat"}, "ground_state": {"method": "r²SCAN", "program": "dft", "energy_above_hull_meV_per_atom": 0, "band_gap_eV": 2.52, "magnetic_order": "antiferromagnetic"}, "notes_on_the_results": {"notes": ["With 2% less and more volume (steps of 0.02 in ln V), and the shape and atoms relaxed, in the same magnetic order, the pressure changes by +0.74 and −0.63 GPa, which is a bulk modulus of 34.3 GPa. Each 1% of volume changes a by 0.47% and c by 0.05%.", "The r²SCAN gap changes by +12 meV when squeezed and by −14 meV when stretched, so dE/d ln V is −0.65 eV and dE/dP is 19.0 meV per GPa.", "The least direct gap changes by +17 meV when squeezed and by −18 meV when stretched, so its dE/d ln V is −0.88 eV and its dE/dP is 25.5 meV per GPa.", "The integral of the spin density's size, which is 0.25 μB per atom, changes by +0.08% when squeezed and by −0.09% when stretched, so d ln m/d ln V is −0.04.", "A slope of under 1 eV in the volume is within the method's error, so even its sign is unsure.", "The remaining notes are on the crystal's structure and ground state.", "Without a U, the gap in r²SCAN of a compound with moments on an open d shell can be several times too narrow."]}, "run_times": {"this_property": ["r²SCAN relaxation in a fixed cell, 7 runs (16 atoms, 242 k-points, spin-polarised): from 11 s (2 steps) to 24 s (4 steps) on 16 vCPUs (AMD EPYC), summing to 1.8 min.", "r²SCAN single point with band energies, 3 runs (16 atoms, 242 k-points, bands at 33 k-points, spin-polarised): 8 to 12 s each on 16 vCPUs (AMD EPYC), summing to 29 s.", "Together these used 37 vCPU-minutes."]}}